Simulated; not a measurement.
{"formula": "HfZr2N4", "space_group": "Cmcm", "property": "refractive index and optical absorption", "method": {"name": "r²SCAN by independent particles, moved to HSE06's gap, without excitons, local fields, phonons or spin–orbit coupling", "program": "dft", "known_error": "In our tests on 54 crystals with direct gaps over 1.2 eV, it missed the refractive index measured below the gap by 3% on average, while Abbe numbers were about a quarter too high, and absorption near the edge was often only half the measured."}, "notes": ["Coordinates of k are in the reciprocal axes of the conventional cell."], "caution": "Some of these results are doubtful; see the notes after them.", "values": {"refractive_index_at_long_wavelengths": 3.16, "electronic_permittivity": 9.96, "refractive_index_at_589_nm": 3.33, "refractive_index_at_589_nm_by_polarisation": {"along a": 3.69, "along b": 3.16, "along c": 3.16}, "birefringence_at_long_wavelengths": 0.398, "birefringence_at_589_nm": 0.523, "abbe_number": null, "onset_of_direct_absorption_at_1_per_μm_eV": 1.52, "onset_above_band_gap_eV": 0.8, "onset_of_direct_absorption_at_10_per_μm_eV": 1.84, "direct_absorption_at_589_nm_per_μm": 20, "efficiency_of_an_ideal_solar_cell_0.5_μm_thick_by_direct_absorption_percent": 12.7}, "structure": {"cell": {"a": 3.112, "b": 10.432, "c": 10.482}, "sites": [["Hf", "4c", 0, 0.1163, 0.25], ["Zr", "8f", 0, 0.3686, 0.0742], ["N", "4a", 0, 0, 0], ["N", "4c", 0, 0.4769, 0.25], ["N", "8f", 0, 0.271, 0.6224]], "relaxed_in": "r²SCAN", "starting_structure": "a calculated one from the Alexandria database"}, "ground_state": {"method": "r²SCAN", "program": "dft", "energy_above_hull_meV_per_atom": 59, "magnetic_order": "none"}, "notes_on_the_results": {"notes": ["Every transition is moved up by 0.49 eV, which makes the least direct gap 0.97 eV, as in HSE06. The band gap in HSE06 is 0.72 eV, and without phonons nothing is absorbed between the two.", "The transition across r²SCAN's least direct gap, at a point near k = (0, 0.64, 0), is forbidden or nearly so: its Kane energy 2|p|²/m is under 0.01 eV. The first transition at that point whose mean Kane energy is 1 eV or more lies 0.79 eV higher.", "Direct absorption that is under 1 per μm, but can still matter in a thick piece, begins at the least direct gap of 0.97 eV.", "Some polarisation reaches 1 per μm at 1.16 eV, but from 1.26 to 1.46 eV none does, and only at 1.74 eV do they all. By axis, it is first reached at 1.74 eV along a, 1.55 eV along b and 1.16 eV along c. In between, the strongest absorption falls back to 0.67 per μm, at 1.43 eV.", "Up to 8 eV, the mean ε₂, smoothed, has peaks of 6.1 at 2.0 eV and 9.5 at 5.1 eV.", "Light of 589 nm lies above the direct gap, so the index there is the real part of a complex one, which we haven't tested and which can change fast with the wavelength. The mean index doesn't rise from 656 nm to 486, where it is 3.89 and 3.12, so it has no Abbe number.", "Sunlight (AM1.5G) offers 59.6 mA/cm² above the band gap of 0.72 eV, of which a film 500 nm thick on a mirror, with no reflection at its front, absorbs 32.3 by direct transitions. With only the radiative loss of a perfect absorber with that gap, a film's efficiency would be 12.7%. That is as uncertain as the absorption near the edge.", "The shift exceeds the gap that it corrects, so the strength of the absorption near the edge is uncertain.", "A weaker band lies below the main absorption, and the onset at 1 per μm may be either's.", "The onsets share the error of HSE06's gap. In our tests on 27 semiconductors to which it gave under 1 eV, HSE06 missed the measured gap by 0.2 eV on average.", "The remaining notes are on the crystal's structure and ground state.", "In r²SCAN, a gap as narrow as this crystal's is often half the real one, or less."]}, "run_times": {"this_property": ["HSE06 single point with band energies, 2 runs (14 atoms, 96 k-points): 31 s (bands at 5 k-points) and 91 s (bands at 3 k-points) on 16 vCPUs.", "r²SCAN single point with independent-particle optics, 2 runs (14 atoms, 192 k-points): 20 s (1 k-point for the optics, 47 empty bands) and 10 min (69 empty bands) on 4 vCPUs (AMD EPYC).", "Together these used 75 vCPU-minutes."]}}